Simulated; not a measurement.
{"formula": "La2Zn2N3", "space_group": "C2/m", "property": "Bader charges", "method": {"name": "r²SCAN, with Bader's analysis of the density", "program": "our DFT code", "known_error": "In our tests on over 100 crystals, our DFT code's and VASP's mean charges of an element differed by 0.01 e in the median, and by about 0.3 e at most, in perchlorates, where our DFT code's match a calculation with all the electrons."}, "notes": ["A Bader charge is not an oxidation state: in a salt it's usually smaller, and in an alloy it also counts how the atoms share the space.", "Our own script averages the atoms' charges, and gives any maximum of the density on a bond between two like atoms of a non-metal or metalloid to those atoms.", "Electrons between the atoms, as in an electride, count as an atom's unless the density has a maximum there."], "values": {"mean_charges_e": {"La": 1.83, "Zn": 0.61, "N": -1.63}, "mean_basin_volumes_Å3": {"La": 18.7, "Zn": 13.6, "N": 14.1}}, "structure": {"cell": {"a": 11.689, "b": 3.525, "c": 5.268, "beta": 100.49}, "sites": [["La", "4i", 0.3487, 0, 0.7854], ["Zn", "4i", 0.0839, 0, 0.7035], ["N", "2a", 0, 0, 0], ["N", "4i", 0.3141, 0, 0.2758]], "relaxed_in": "r²SCAN", "starting_structure": "a calculated one from the Alexandria database"}, "ground_state": {"method": "r²SCAN", "program": "our DFT code", "energy_above_hull_meV_per_atom": 0, "magnetic_order": "none"}, "run_times": {"this_property": ["Our DFT code, r²SCAN single point with Bader charges (7 atoms, 960 k-points): 11 s on 16 vCPUs (AMD EPYC)."]}}